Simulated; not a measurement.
{"formula": "BaSnF6", "space_group": "R-3", "property": "point defect", "of": {"defect": "Al on Sn's site"}, "method": {"name": "HSE06 supercell at one k-point, with the atoms held where r²SCAN left them after a search in PBEsol, and corrected for its size", "program": "VASP 6.6.1, with our DFT code for the band gap and the permittivities, and pydefect 0.10.1 for the correction", "known_error": "Only two deep acceptors' levels were checked, which were 0.06 and 0.13 eV deeper than measured; it binds localised holes less deeply than our study in r²SCAN, by up to 2 eV in the widest gaps."}, "notes": ["Charges from +1 to −1 were calculated, in a supercell of 64 atoms whose images lie 9.9 Å apart. There, at one mean-value k-point, away from Γ, VASP relaxed eight defect structures with PBEsol, and then, with r²SCAN, the best at each charge that the defect held. A relaxation stops, often at its first step in the second functional, once it is predicted to gain under 4 meV more in the first or 8 meV in the second, and that gain is counted. One that runs out of steps may have up to 50 meV left. The size correction (after Kumagai and Oba) uses a static permittivity of 8.5 to 8.6 by axis.", "Only the nearest neighbours are listed, so longer bonds may be left out.", "The remaining notes are on the crystal's structure and ground state.", "The gap of a halide in r²SCAN is typically 25 to 35% too narrow, by our tests."], "caution": "Some of these results are doubtful; see the notes after them.", "structure": {"cell": {"a": 7.407, "c": 7.383}, "sites": [["Ba", "3a", 0, 0, 0], ["Sn", "3b", 0, 0, 0.5], ["F", "18f", 0.0669, 0.2346, 0.6657]], "relaxed_in": "r²SCAN", "starting_structure": "a calculated one from the Materials Project"}, "values": {"host_band_gap_eV": 7.85, "stable_charges": [0, -1], "further_charges_may_be_stable": true, "transition_levels": [{"charges": "0/-1", "above_valence_band_eV": 1.9, "below_conduction_band_eV": 5.94}]}, "ground_state": {"method": "r²SCAN", "program": "our DFT code", "energy_above_hull_meV_per_atom": 0, "magnetic_order": "none"}, "notes_on_the_results": {"notes": ["VASP then ran HSE06 on two of the defect's structures and on the perfect cell, with the atoms held. Those are the states that were stable in r²SCAN or might become so, and the hybrid hasn't tested any other charge. The valence-band top is the perfect cell's highest level, moved by r²SCAN's step from its k-point to the true top, and the gap of 7.8 eV is HSE06's by our DFT code. These values leave out spin–orbit coupling, which hardly changes the ground state's gap.", "As the Fermi level rises through the gap, the defect's charge goes from 0 to −1. (0/−1) lies 1.90 eV above the valence-band top and 5.94 eV below the conduction-band bottom. No positive state was found to be stable in the gap (but no starting structure put a second hole into the first one's distortion).", "Counting from the valence-band top, the study from r²SCAN's energies, in the same gap, has (0/−1) at 3.34 eV. That study's energy at a charge of 0 isn't plain r²SCAN's, whose self-interaction tends to spread a carrier. The trapped hole's energy is taken from its orbital, as calculated in the same structure without that carrier.", "At a charge of −1, it has 6 F at 1.83 Å, where Sn had 6 F at 1.97 Å. At a charge of 0, with one unpaired electron and 97% of the atoms' spin on two F, it has 6 F at 1.75 to 1.90 Å, where Sn had 6 F at 1.97 Å.", "With self-interaction taken out, the study in r²SCAN traps a hole 3.34 eV from the valence-band top, at a charge of 0. Methods can differ by half an eV or more on such a carrier, even on one structure.", "HSE06 often makes so wide a gap too narrow, by a few tenths of an eV or, in the widest, by over 2 eV, so levels may lie further from one edge or both than is given, and one just inside the true gap may be missed."]}, "run_times": {"this_property": ["Our DFT code, r²SCAN single point (8 atoms, 81 k-points): 6 s on 4 vCPUs (AMD EPYC).", "Our DFT code, HSE06 single point (8 atoms, 54 k-points): 15 s on 16 vCPUs (AMD EPYC).", "Our DFT code, r²SCAN single point with band energies (8 atoms, 160 k-points, bands at 4 k-points): 7 s on 4 vCPUs (AMD EPYC).", "Our DFT code, r²SCAN DFPT Γ-point phonons, permittivity and Born charges with their ground state (8 atoms, 81 k-points, further k-points of its own for the field's response): 13 s on 16 vCPUs (AMD EPYC).", "pydefect, finite-size charge corrections, 14 runs: 2 to 4 s each on 4 vCPUs (Intel Xeon), summing to 41 s.", "Its runs, timed or not, include those on the perfect crystal, and the semilocal search for the defect's structures."]}}